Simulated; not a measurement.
{"fragment": "CCHCHCCHCHC", "formula": "C7H4", "face": "Rh(211)", "about": "Part of a network of reactions for the thermal atomic layer deposition of Rh on itself. The slab was cut from the crystal at rev-vdW-DF2's lattice (a = 3.811 Å), and is 8.4 Å thick, with its lowest 50% of atoms held. It has (111) terraces three atoms wide, between (100) steps. In rev-vdW-DF2's tests of this slab with Cl, CO and an adatom, a finer k-mesh than the energies' moved an energy of adsorption by up to 0.02 eV (1.3%), a wider cell (where the site was the same) by 0.006 eV (0.4%), and more held layers by 0.03 eV (1.7%), where the percentages are of those energies' mean size. The clean slab has no moment in rev-vdW-DF2, but r²SCAN+rVV10 has a magnetic state that is 2 meV an atom lower, which isn't used.", "method": "Plane-wave PAW DFT. rev-vdW-DF2 made the structures and vibrations, from starts that learned potentials proposed, and r²SCAN+rVV10, optB88-vdW and RPBE are single points on those structures. optB88-vdW is close kin to rev-vdW-DF2, so their agreement shows little, and RPBE has no dispersion, so it binds large fragments too weakly. A star marks what is adsorbed. Each fragment is alone in its cell on a clean face, where a film that grows is crowded and rough. Energies are electronic, with no zero-point energy unless they say so. The slab is Rh72, with its lowest 36 atoms held, in a cell of 1.07 nm² by 25 Å, with a dipole correction. Its k-mesh is 2×2 shifted for structures and 3×3 for energies, which are extrapolated from a Gaussian smearing of 0.2 eV. Each energy had a search for lower electronic states. rev-vdW-DF2's also tested for a magnet, and the other methods have spin only where it found one. Free molecules and solids were relaxed in rev-vdW-DF2 too, in cells and meshes of their own, and each method has one cutoff for them and the slab. Atoms count as bonded within 1.22 times the sum of their covalent radii plus 0.1 Å, and hollows of different stacking aren't told apart. Wavenumbers are with the slab held still, so by the reduced mass the stretch of a bond to one of its atoms is too low, by up to about half where that atom is much the lighter.", "search": "The learned potential PET-MAD relaxed 112 starts, which were made by docking it at random sites. It then tried 96 changes to the lowest. Another learned potential relaxed 144 more starts. DFT relaxed 2 of the proposed structures.", "known_errors": ["Against 9 binding energies of H, O and small molecules on Ru, Rh and Ir, derived from measurements, the mean absolute error was 0.33 eV (29% of the mean size) in rev-vdW-DF2, 0.49 (43%) in r²SCAN+rVV10, 0.33 (29%) in optB88-vdW and 0.29 (25%) in RPBE. In rev-vdW-DF2, all of them were too strong. RPBE's error is mostly that of NH₃ and two alkanes, which it binds too weakly or not at all. In rev-vdW-DF2, 7 differences between them of over 0.2 eV (0.61 on average) were 25% off, and 100% had the right sign. So rev-vdW-DF2 missed our pass mark (0.2 eV and 25%, with differences under 50% off and 85% right in sign). Trends between faces are barely tested. No measured case had a halogen, a precursor or a large ligand, or was on Mo or a compound.", "A random 75 early fragments were searched again, about three times as hard and from another seed. In rev-vdW-DF2 that found a state over 0.1 eV lower (3% of a mean formation energy) in 6 of them, by at most 0.8 eV. The larger ones among them had had about 50 to 65 starts on PET-MAD, where later ones have 112."], "first_starts_that_became_something_else_on_PET-MAD": {"CCHCHCCHCC* + H*": 2, "CHCCHCCHCHC*": 2, "cyclo[CCH(CHC)CH(C)CH]*": 1, "[C]1[C][CH]2[CH][C][CH]2[CH]1*": 1, "others": 4}, "formation_energy_eV": {"reaction": "7 CH4(g) → CCHCHCCHCHC* + 12 H2(g)", "rev-vdW-DF2": 5.87, "r²SCAN+rVV10": 6.54, "optB88-vdW": 6.1, "RPBE": 8.62, "range": "2.75 eV, 41% of their mean size (0.67 eV without RPBE)", "signs": "agree"}, "in_rev-vdW-DF2": {"bonded": "C to 3 Rh (×2); C to 1 Rh (×4); C to 2 Rh", "bonds_to_the_slab_Å": {"C1–Rh(s)": [1.99, 1.99, 2.02], "C2–Rh(s)": [2.3], "C4–Rh(s)": [2.44], "C6–Rh(s)": [2.05, 2.05], "C7–Rh(s)": [2.45], "C9–Rh(s)": [2.29], "C11–Rh(s)": [1.99, 1.99, 2.02]}, "own_bonds_Å": {"C1–C2": 1.45, "C2–C4": 1.44, "C4–C6": 1.46, "C6–C7": 1.46, "C7–C9": 1.44, "C9–C11": 1.45}, "bader_charge_e": -0.91, "bader_charges_e": {"C1": -0.33, "C2": -0.07, "C4": -0.08, "C6": -0.18, "C7": -0.08, "C9": -0.07, "C11": -0.33}, "work_function_eV": {"clean": 5.15, "with_it": 4.51}, "d_band_centre_of_the_bonded_atoms_when_clean_eV": -1.79, "largest_move_of_a_slab_atom_Å": 0.17, "wavenumbers_cm-1": "159 250 255 315 354 358 368 403 433 463 494 496 586 654 698 744 761 851 852 962 986 1084 1092 1159 1175 1297 1307 1340 1363 3001 3004 3017 3020", "poses_and_their_eV_above_it_on_the_structures_mesh": [["C to 3 Rh (×2); C to 1 Rh (×4); C to 2 Rh", 0.0], ["C to 3 Rh (×2); C to 1 Rh (×4); C to 2 Rh", 0.3]], "structure_Å": "C1 0.00 0.00 0.22; C2 -0.79 -0.75 1.18; H3 -0.24 -1.32 1.94; C4 -2.16 -0.42 1.48; H5 -2.51 -0.72 2.47; C6 -2.98 0.56 0.78; C7 -4.10 1.17 1.48; H8 -4.32 0.76 2.47; C9 -4.70 2.44 1.18; H10 -5.37 2.86 1.94; C11 -4.13 3.37 0.22; Rh(s) -0.61 -0.81 -1.49; Rh(s) 1.85 0.04 -0.57; Rh(s) -0.24 1.80 -0.60; Rh(s) -1.93 -2.43 0.10; Rh(s) -2.68 0.93 -1.21; Rh(s) -4.18 -0.91 0.02; Rh(s) -6.12 1.00 0.11; Rh(s) -4.80 2.61 -1.49; Rh(s) -4.46 5.19 -0.57; Rh(s) -2.32 3.50 -0.60"}, "run_times": ["a search for a fragment's poses with the learned potential PET-MAD (83 atoms): 768 s on 16 vCPUs (AMD EPYC).", "relaxations with a learned potential, and not DFT (83 atoms): 24 s on one shared H100.", "rev-vdW-DF2 relaxation of a slab, 3 runs (72 to 83 atoms): 34 to 264 s each on 16 vCPUs (AMD EPYC).", "rev-vdW-DF2 single point on a slab, with a search for lower electronic states, 3 runs (72 to 83 atoms): 25 to 730 s each on 16 vCPUs (AMD EPYC, Intel Xeon).", "r²SCAN+rVV10 single point on a slab, with a search for lower electronic states, 2 runs (72 to 83 atoms): 122 to 301 s each on 16 vCPUs (AMD EPYC, Intel Xeon).", "optB88-vdW single point on a slab, with a search for lower electronic states, 2 runs (72 to 83 atoms): 38 to 77 s each on 16 vCPUs (AMD EPYC).", "RPBE single point on a slab, with a search for lower electronic states, 2 runs (72 to 83 atoms): 29 to 83 s each on 16 vCPUs (AMD EPYC, Intel Xeon).", "rev-vdW-DF2 force constants of an adsorbate by finite differences in the DFT code, 2 runs (83 atoms): 868 to 1,590 s each on 16 vCPUs (Intel Xeon)."]}